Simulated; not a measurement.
{"formula": "Sr3Ca4Ag4", "space_group": "Immm", "property": "plasma frequency and Fermi velocity", "method": {"name": "r²SCAN", "program": "The DFT code and BoltzTraP2 26.3.1", "known_error": "In our tests on 28 metals, its plasma frequencies missed the measured ones by 13% in the median and were mostly too high, most of all in the magnets Fe and FeSn, at 1.7 and 2.6 times the measured."}, "notes": ["BoltzTraP2 interpolated the bands from 1776 irreducible k-points. The sums over the Fermi surface are at 300 K, without spin–orbit coupling. The plasma frequency is Drude's, unscreened. All electrons are taken to have one mean free path λ, which isn't calculated. Correlations that make electrons heavier are left out."], "values": {"plasma_frequency_eV": 3.35, "rms_fermi_velocity_1e5_m_per_s": 4.38, "resistivity_times_mean_free_path_1e-16_ohm_m2": 21.0, "lowest_plasma_frequency_eV": 3.3, "highest_plasma_frequency_eV": 3.4, "resistivity_times_mean_free_path_along_best_axis_1e-16_ohm_m2": 20.5, "resistivity_times_mean_free_path_along_worst_axis_1e-16_ohm_m2": 22.0}, "structure": {"cell": {"a": 4.282, "b": 9.637, "c": 17.638}, "sites": [["Sr", "2a", 0, 0, 0], ["Sr", "4j", 0.5, 0, 0.3954], ["Ca", "8l", 0, 0.3126, 0.3292], ["Ag", "4h", 0, 0.2097, 0.5], ["Ag", "4i", 0, 0, 0.2485]], "relaxed_in": "r²SCAN", "starting_structure": "a calculated one from the Alexandria database"}, "ground_state": {"method": "r²SCAN", "program": "dft", "energy_above_hull_meV_per_atom": 42, "magnetic_order": "none"}, "notes_on_the_results": {"notes": ["The plasma frequency is 3.40 eV along b, 3.33 along c and 3.30 along a, with a root mean square of 3.35. On their own k-mesh, these sums have 0.74 states per eV and atom at the Fermi level.", "The resistivity times λ is 20.5 × 10⁻¹⁶ Ω m² along b, 20.5 along a and 22.0 along c, with a harmonic mean of 21.0."]}, "run_times": {"this_property": ["r²SCAN single point with band energies, 9 runs (11 atoms, 135 k-points): from 13 s (bands at 48 k-points) to 67 s (bands at 1,776 k-points) on 16 vCPUs (AMD EPYC), summing to 4.1 min.", "BoltzTraP2, band interpolation and Boltzmann transport, 5 runs (11 atoms, 7 bands): from 4 s (48 irreducible k-points) to 27 s (1,776 irreducible k-points) on 4 vCPUs (AMD EPYC), summing to 51 s.", "Together these used 69 vCPU-minutes."]}}